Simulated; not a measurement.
{"formula": "ZrCu3", "space_group": "Pmmn", "property": "relaxed structure and formation energy", "method": {"name": "r²SCAN", "program": "dft", "known_error": "On alloys and other crystals with few anions or none in our tests, it missed measured formation enthalpies by 0.05 eV per atom and volumes by 1.5% on average. Its competing phases and elements may have used any of our builds. Put on one zero, their energies agreed within 0.13 meV per atom in nine of ten, but about one magnetic run in fifty ended in another state."}, "notes": ["A learned potential took the relaxation's first steps, and DFT finished it. No distortion of lower symmetry was looked for, except any that an order of spins or orbitals brings, so the crystal may be unstable against one.", "The hull is built from a list of measured and predicted phases of these elements, in the same method. Most of those were relaxed by a learned potential and then loosely by DFT, which in a few left the potential's cell as it was.", "In our tests the cohesive energies of 22 transition metals missed by 0.4 eV per atom on average, and a compound carries its elements' errors in proportion.", "The states at the Fermi level are averaged over about 0.1 eV.", "A label such as Cu1 counts that element's sites, in the structure's order.", "The formation energy is relative to ω-Zr (lower in r²SCAN than its usual form) and fcc Cu."], "caution": "Some of these results are doubtful; see the notes after them.", "structure": {"origin_choice": 2, "cell": {"a": 4.432, "b": 5.701, "c": 4.493}, "sites": [["Zr", "2a", 0.25, 0.25, 0.1586], ["Cu", "2b", 0.25, 0.75, 0.1974], ["Cu", "4e", 0.25, 0.5108, 0.6626]], "relaxed_in": "r²SCAN", "before_relaxation": {"source": "a calculated one from the Alexandria database", "space_group": "Pmmn", "origin_choice": 2, "cell": {"a": 4.502, "b": 5.746, "c": 4.533}, "sites": [["Zr", "2a", 0.25, 0.25, 0.1589], ["Cu", "2b", 0.25, 0.75, 0.1924], ["Cu", "4e", 0.25, 0.5134, 0.6623]]}}, "values": {"formation_energy_eV_per_atom": -0.134, "energy_above_hull_meV_per_atom": 45, "cohesive_energy_eV_per_atom": 4.48, "band_gap_eV": 0.0, "states_at_fermi_level_per_eV_per_atom": 0.57, "unenhanced_sommerfeld_coefficient_mJ_per_K2_per_mol_of_atoms": 1.35, "density_g_per_cm3": 8.25, "volume_Å3_per_atom": 14.19, "magnetic_order": "none", "dimensions_of_bonding": 3, "is_polar": false, "nearest_neighbours_Å": {"Cu–Cu": 2.5, "Zr–Cu": 2.68}, "neighbours": {"Zr": "12 Cu at 2.68 to 2.86 Å [anticuboctahedron]", "Cu1": "8 Cu (2 at 2.50, 4 at 2.74 and 2 at 2.76 Å) and 4 Zr (2 at 2.73 and 2 at 2.86 Å) [anticuboctahedron]", "Cu2": "8 Cu at 2.50 to 2.97 Å and 4 Zr (1 at 2.68, 1 at 2.71 and 2 at 2.72 Å) [anticuboctahedron]"}, "shortest_distances_of_other_pairs_Å": {"Zr–Zr": 3.88}, "lowest_mixture_of_other_formulas": [{"formula": "Zr3Cu8", "space_group": "Pnma", "share_of_atoms": 0.604, "formation_energy_eV_per_atom": -0.181, "structure_is_from": "the Materials Project"}, {"formula": "Zr14Cu51", "space_group": "P-6", "share_of_atoms": 0.396, "formation_energy_eV_per_atom": -0.176, "structure_is_from": "the Materials Project"}], "energy_above_that_mixture_meV_per_atom": 45}, "notes_on_the_results": {"notes": ["Learned potentials relaxed some other structures of this formula and put them higher, and DFT didn't calculate them, so one may still be lower. The nearest is in space group P6_3/mmc, and is estimated to lie about 50 meV per atom higher.", "The relaxed crystal is itself among the listed phases, one built by analogy.", "No lower state came from starting with parallel or opposed spins."]}, "run_times": {"relaxation_and_ground_state": ["The learned potential PET-MAD, first guess at the structure, which DFT may not use (8 atoms): 18 s on 4 vCPUs (AMD EPYC).", "r²SCAN single point, 9 runs: from 8 s (8 atoms, 256 k-points, light settings) to 37 s (16 atoms, 128 k-points, spin-polarised, light settings) on 4 vCPUs (AMD EPYC), summing to 2.8 min.", "r²SCAN single point, 2 runs (16 atoms, 128 k-points, spin-polarised, light settings): 11 to 13 s each on 16 vCPUs (AMD EPYC).", "r²SCAN relaxation, 2 runs (8 atoms): 7 s (336 k-points, 6 steps) and 14 s (756 k-points, 4 steps) on 16 vCPUs (AMD EPYC).", "r²SCAN single point with band energies (8 atoms, 392 k-points, bands at 320 k-points): 10 s on 16 vCPUs (AMD EPYC).", "Together these used 27 vCPU-minutes."]}}